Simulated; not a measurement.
{"formula": "NaTiP2O7", "space_group": "P2_1/c", "property": "electric field gradients and quadrupole couplings", "method": {"name": "r²SCAN+U (U = 1.4 eV on Ti)", "program": "dft", "known_error": "In our tests on 74 crystals, none a known magnet or with a U, 83 quadrupole couplings lay typically 10% from the measured ones, but small ones can be far off, and in four salts with nearly degenerate d orbitals Fe's Mössbauer splittings were mostly 1.6 to 3 times too large."}, "notes": ["The gradients are for atoms at rest. Vzz is the tensor's principal value of largest size. A coupling is the size of eQVzz/h, for the isotope's tabulated quadrupole moment Q (Stone, IAEA, INDC(NDS)-0833, 2021). A site's number counts its element's sites in the structure's order.", "The gradients are those of the magnetic state, whose order, uneven filling of the orbitals or slight distortion can give a site a gradient or an asymmetry that the structure's symmetry forbids. Where it makes a site's atoms differ, the largest is given. An NQR line leaves out the hyperfine field of that order, which would split it.", "The remaining notes are on the crystal's structure and ground state.", "r²SCAN+U can choose the wrong magnetic order, or give one to a crystal that really has none.", "A U can give moments to a compound with one d electron that really has none, as it does the metal SrVO₃, and VO₂, whose ions really pair."], "caution": "The crystal's structure or ground state is in some doubt; see the notes after the results.", "values": {"sites": {"Na": {"Vzz_1e21_V_per_m2": -0.95, "asymmetry": 0.23, "Vzz_axis": "towards a neighbouring O", "isotope": "23Na", "quadrupole_coupling_size_MHz": 2.39, "highest_NQR_line_MHz": 1.21}, "Ti": {"Vzz_1e21_V_per_m2": 8.4, "asymmetry": 0.8, "isotope": "49Ti", "quadrupole_coupling_size_MHz": 50.1, "highest_NQR_line_MHz": 10.0}, "P1": {"Vzz_1e21_V_per_m2": 5.89, "asymmetry": 0.2}, "P2": {"Vzz_1e21_V_per_m2": 5.64, "asymmetry": 0.12}, "O1": {"Vzz_1e21_V_per_m2": 9.38, "asymmetry": 0.1, "isotope": "17O", "quadrupole_coupling_size_MHz": 5.81, "highest_NQR_line_MHz": 1.74}, "O2": {"Vzz_1e21_V_per_m2": 8.27, "asymmetry": 0.32, "isotope": "17O", "quadrupole_coupling_size_MHz": 5.12, "highest_NQR_line_MHz": 1.51}, "O3": {"Vzz_1e21_V_per_m2": 8.76, "asymmetry": 0.16, "isotope": "17O", "quadrupole_coupling_size_MHz": 5.42, "highest_NQR_line_MHz": 1.62}, "O4": {"Vzz_1e21_V_per_m2": 8.8, "asymmetry": 0.22, "isotope": "17O", "quadrupole_coupling_size_MHz": 5.45, "highest_NQR_line_MHz": 1.62}, "O5": {"Vzz_1e21_V_per_m2": 9.44, "asymmetry": 0.14, "isotope": "17O", "quadrupole_coupling_size_MHz": 5.84, "highest_NQR_line_MHz": 1.75}, "O6": {"Vzz_1e21_V_per_m2": 13.1, "asymmetry": 0.44, "isotope": "17O", "quadrupole_coupling_size_MHz": 8.09, "highest_NQR_line_MHz": 2.34}, "O7": {"Vzz_1e21_V_per_m2": 8.83, "asymmetry": 0.42, "isotope": "17O", "quadrupole_coupling_size_MHz": 5.46, "highest_NQR_line_MHz": 1.59}}}, "structure": {"cell": {"a": 7.408, "b": 7.916, "c": 9.787, "beta": 111.8}, "sites": [["Na", "4e", 0.2158, 0.0216, 0.2108], ["Ti", "4e", 0.2392, 0.0082, 0.7508], ["P", "4e", 0.1729, 0.713, 0.9552], ["P", "4e", 0.4273, 0.2447, 0.0433], ["O", "4e", 0.036, 0.5836, 0.8552], ["O", "4e", 0.1284, 0.607, 0.3969], ["O", "4e", 0.1953, 0.704, 0.1154], ["O", "4e", 0.3172, 0.2171, 0.8796], ["O", "4e", 0.3218, 0.1356, 0.6059], ["O", "4e", 0.3742, 0.6578, 0.939], ["O", "4e", 0.4845, 0.0816, 0.132]], "relaxed_in": "r²SCAN+U (U = 1.4 eV on Ti)", "starting_structure": "a calculated one from the Materials Project"}, "ground_state": {"method": "r²SCAN+U", "program": "dft", "energy_above_hull_meV_per_atom": 0, "magnetic_order": "ferromagnetic", "kind_of_order_is_decided_in_this_method": false}, "notes_on_the_results": {"notes": ["The remaining notes are on the crystal's structure and ground state.", "The magnetic order is undecided, since the lowest states are too close to rank with confidence.", "The gap depends on the order: in r²SCAN+U and on the same k-points, another state, with opposed spins and no net moment, has a gap that is 0.12 eV wider.", "The electrons with a U may settle in several states, and this is the lowest that a search found in this cell."]}, "run_times": {"this_property": ["r²SCAN+U single point with electric field gradients (44 atoms, 72 k-points, spin-polarised): 71 s on 16 vCPUs (AMD EPYC)."]}}